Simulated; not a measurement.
{"fragment": "I", "formula": "I", "covered_by": "Si*, 25 in the cell, or 15.8 a nm²", "face": "PtSi(011)", "about": "Part of a network of reactions for the thermal atomic layer deposition of PtSi on itself. The slab was cut from the crystal at rev-vdW-DF2's lattice (a = 5.657, b = 3.626, c = 5.967 Å), and is 8.2 Å thick, with its lowest 50% of atoms held and Si outermost. In rev-vdW-DF2 it had the lowest surface energy of 37 endings of 9 low-index faces that aren't polar, each in its smallest cell, at chemical potentials midway between those of the film's equilibria with its two neighbouring solids. In rev-vdW-DF2's tests of this slab with Cl, CO and an adatom, a finer k-mesh than the energies' moved an energy of adsorption by up to 0.02 eV (1.4%), and more held layers by 0.11 eV (9.7%), where the percentages are of those energies' mean size.", "method": "Plane-wave PAW DFT in our DFT code. rev-vdW-DF2 made the structures and vibrations, from starts that learned potentials proposed, and r²SCAN+rVV10, optB88-vdW and RPBE are single points on those structures. optB88-vdW is close kin to rev-vdW-DF2, so their agreement shows little. RPBE has no dispersion, so it binds large fragments too weakly, to the slab and to each other. A star marks what is adsorbed. Energies are electronic, with no zero-point energy unless they say so. PET-MAD ran with D3 dispersion. The slab is Pt48Si48, with its lowest 48 atoms held, in a cell of 1.58 nm² by 27.5 Å, with a dipole correction. Its k-mesh is 2×2 shifted for structures and 2×2 shifted for energies, which are extrapolated from a Gaussian smearing of 0.2 eV. Each energy had a search for lower electronic states. rev-vdW-DF2's also tested for a magnet, and the other methods have spin only where it found one. In a bond or a structure the slab's atoms are marked (s) and the layer's (l), and z is from the slab's highest atom under the layer alone. Atoms count as bonded within 1.22 times the sum of their covalent radii plus 0.1 Å, and hollows of different stacking aren't told apart. Wavenumbers are with the slab held still, so by the reduced mass the stretch of a bond to one of its atoms is too low, by up to about half where that atom is much the lighter. The layer is held still too, so the stretch of a heavy atom's bond to one of its light atoms can be several times too low. The layer serves as the surface. Its atoms stay near their places in the lowest arrangement found in which all touch the slab, and none of the slab's moves by over about 1.8 Å. Each energy is taken against that layer alone. Whatever the equation names is added to the whole layer. Whether such a layer would form, or last at a process's temperature, isn't tested here.", "the_layer_alone_in_rev-vdW-DF2": {"copies_by_their_bonds": {"Si to 1 Pt and 1 Si": 13, "Si to 1 Si": 7, "Si to 1 Pt and 2 Si": 2, "Si to 2 Pt and 1 Si": 2, "no bond to the slab": 1}, "contacts_of_bonding_length_between_copies": {"Si–Si": 39}, "it_rebuilds_the_face": "It moves atoms of the slab by up to about 0.8 Å."}, "known_errors": ["Against 9 binding energies of H, O and small molecules on Ru, Rh and Ir, derived from measurements, the mean absolute error was 0.33 eV (29% of the mean size) in rev-vdW-DF2, 0.49 (43%) in r²SCAN+rVV10, 0.33 (29%) in optB88-vdW and 0.29 (25%) in RPBE. In rev-vdW-DF2, all of them were too strong. RPBE's error is mostly that of NH₃ and two alkanes, which it binds too weakly or not at all. In rev-vdW-DF2, 7 differences between them of over 0.2 eV (0.61 on average) were 25% off, and 100% had the right sign. So rev-vdW-DF2 missed our pass mark (0.2 eV and 25%, with differences under 50% off and 85% right in sign). Trends between faces are barely tested. No measured case had a halogen, a precursor or a large ligand, or was on Mo or a compound.", "That check is of clean faces. Among spectators only two values were checked, water's binding among O on Ru and CO's barrier to burning among O on Rh (with 0.44 of a layer, against the measured 0.5), and the mean absolute error was 0.18 eV (20% of the mean size) in rev-vdW-DF2, 0.33 (37%) in r²SCAN+rVV10, 0.18 (21%) in optB88-vdW and 0.27 (30%) in RPBE. These are too few for a pass.", "A lower arrangement may exist. A fragment that is no step's reactant has seldom had such a start.", "Of 161 random states and tops on covered faces, a search twice as long from another seed found one lower by over 0.1 eV for 29 (18%), by 1.12 eV at most, and only a higher one for 25. It found one for 1 of the 2 that had none.", "In 14 random cases with no spin in the narrower cells, VASP's r²SCAN+rVV10 gave the saddles' heights over their two ends within 0.008 eV of this program's on average (1.0% of their mean size), and 0.04 eV at worst."], "search": "The learned potential PET-MAD relaxed 32 starts. Another learned potential relaxed the lowest again, with more starts. DFT relaxed 5 of the proposed structures.", "reaction": "I(g) → I*", "its_energy_eV": {"covered": {"rev-vdW-DF2": -2.76, "r²SCAN+rVV10": -2.69, "optB88-vdW": -2.86, "RPBE": -2.27, "range": "0.59 eV, 22% of their mean size (0.17 eV without RPBE)", "signs": "agree"}, "clean": {"rev-vdW-DF2": -2.73, "r²SCAN+rVV10": -2.89, "optB88-vdW": -2.72, "RPBE": -2.31}}, "rise_from_the_clean_face_eV": {"rev-vdW-DF2": -0.04, "r²SCAN+rVV10": 0.19, "optB88-vdW": -0.14, "RPBE": 0.04, "range": "0.33 eV, 322% of their mean size (0.33 eV without RPBE)", "signs": "differ"}, "in_rev-vdW-DF2": {"bonded": "I to 1 Si", "bonded_on_the_clean_face": "I to 1 Si", "bonds_to_the_slab_Å": {"I1–Si(l)": [2.48]}, "bader_charge_e": -0.47, "work_function_eV": {"the_layer_alone": 4.58, "with_it": 4.75}, "structure_Å": "I1 0.00 0.00 4.94; Si(l) 0.01 0.58 2.53"}, "doubts": ["Some of these results are doubtful; see the notes after them."], "notes_on_the_results": {"doubts": ["I* moves distant atoms of the slab or the layer by up to 0.86 Å, so its energy may include a change of the face itself."]}, "run_times": ["a search for a fragment's layers with the learned potential PET-MAD (124 atoms): 2,722 s on 16 vCPUs (AMD EPYC).", "anneals by molecular dynamics, and relaxations with a learned potential, and not DFT (121 atoms): 119 s on one shared H100.", "relaxations with a learned potential, and not DFT, 2 runs (121 to 122 atoms): 1 to 6 s each on one shared H100.", "rev-vdW-DF2 relaxation of a slab in our DFT code, 10 runs (121 to 122 atoms): 138 to 615 s each on 16 vCPUs (AMD EPYC, Intel Xeon).", "rev-vdW-DF2 single point on a slab in our DFT code, with a search for lower electronic states, 4 runs (121 to 122 atoms): 43 to 646 s each on 16 vCPUs (AMD EPYC, Intel Xeon).", "a search for a fragment's poses with the learned potential PET-MAD (122 atoms): 69 s on 16 vCPUs (AMD EPYC).", "r²SCAN+rVV10 single point on a slab in our DFT code, with a search for lower electronic states, 2 runs (121 to 122 atoms): 203 to 398 s each on 16 vCPUs (Intel Xeon).", "optB88-vdW single point on a slab in our DFT code, with a search for lower electronic states, 2 runs (121 to 122 atoms): 41 to 54 s each on 16 vCPUs (AMD EPYC).", "RPBE single point on a slab in our DFT code, with a search for lower electronic states, 2 runs (121 to 122 atoms): 38 to 62 s each on 16 vCPUs (AMD EPYC, Intel Xeon).", "rev-vdW-DF2 force constants of an adsorbate by finite differences in our DFT code (122 atoms): 270 s on 16 vCPUs (Intel Xeon)."]}